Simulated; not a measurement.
{"formula": "TaTe4", "space_group": "P4/mcc", "property": "Seebeck coefficient against doping and temperature", "of": {"carriers": "holes"}, "method": {"name": "Boltzmann equation at a constant relaxation time, on HSE06's bands with spin–orbit coupling, as our own script fitted them to its levels and r²SCAN's", "program": "The DFT code and BoltzTraP2 26.3.1", "known_error": "In our tests on five undoped semimetals at 300 K, it had the wrong sign in two, and missed the measured coefficients by 8 to 79 μV/K, while it gave another, Fe₂VAl, a false gap of about 1 eV. In later tests with the DFT code on ScAs and WSi₂, whose bands overlap by over 1 eV, it had the right signs, and missed their small coefficients by up to 7 μV/K. Our only test on a doped crystal whose bands overlap by over 0.1 eV in r²SCAN was Cu₃SbSe₄, which is really a semiconductor, and there it missed measured coefficients by up to 370 μV/K."}, "notes": ["Each mass is that of one parabolic band with as many holes and the same conductivity or Seebeck coefficient. Those are of the holes alone, and count the undoped crystal's own among them.", "The values without an axis are for grains of all orientations side by side.", "While one sign of carrier conducts, the coefficient depends on how the relaxation time changes with energy, and not on its length. The second set of values has scattering in proportion to the density of states, which in doped crystals missed measurements by more, nearly always falling short, and sometimes had the wrong sign. Among undoped semimetals it had the measured sign in CoSi, NbP, NbAs, TaAs and ScAs, but on r²SCAN's bands not in Fe₂VAl.", "Doping only moves the Fermi level in the static crystal's bands, which is crude at 10²¹ per cm³. Phonon drag and polarons are left out, and whether the crystal can be so doped or so heated isn't calculated.", "The remaining notes are on the crystal's structure and ground state.", "A real form can lie above another if it is made at high pressure or temperature. DFT can also misrank two forms, as r²SCAN puts rutile above anatase, and hcp Co above bcc."], "caution": "Some of these results are doubtful; see the notes after them.", "values": {"net_doping_per_cm3": [1e+18, 1e+19, 1e+20, 1e+21], "seebeck_coefficient_microvolt_per_K": {"300 K": [-4, -4, -4, -5], "600 K": [-8, -8, -8, -9], "900 K": [-11, -11, -11, -13]}, "seebeck_coefficient_with_scattering_by_density_of_states_microvolt_per_K": {"300 K": [5, 5, 5, 2], "600 K": [6, 6, 6, 2], "900 K": [7, 7, 7, 1]}, "seebeck_coefficient_by_axis_microvolt_per_K": {"a": {"300 K": [-14, -14, -13, -14], "600 K": [-28, -28, -28, -27], "900 K": [-37, -37, -37, -36]}, "c": {"300 K": [3, 3, 3, 1], "600 K": [6, 6, 6, 1], "900 K": [10, 10, 9, 1]}}, "conductivity_over_relaxation_time_1e18_per_ohm_m_s": {"300 K": [130, 130, 130, 120], "600 K": [130, 130, 130, 120], "900 K": [130, 130, 130, 120]}, "conductivity_over_relaxation_time_by_axis_1e18_per_ohm_m_s": {"a": {"300 K": [81, 80, 79, 64], "600 K": [81, 81, 80, 64], "900 K": [82, 82, 80, 66]}, "c": {"300 K": [220, 220, 220, 230], "600 K": [220, 220, 220, 220], "900 K": [210, 210, 220, 220]}}, "undoped_seebeck_coefficient_microvolt_per_K": {"300 K": -4, "600 K": -8, "900 K": -11}, "undoped_seebeck_coefficient_with_scattering_by_density_of_states_microvolt_per_K": {"300 K": 5, "600 K": 6, "900 K": 7}, "undoped_seebeck_coefficient_by_axis_microvolt_per_K": {"a": {"300 K": -14, "600 K": -28, "900 K": -37}, "c": {"300 K": 3, "600 K": 6, "900 K": 10}}, "undoped_conductivity_over_relaxation_time_1e18_per_ohm_m_s": {"300 K": 130, "600 K": 130, "900 K": 130}, "undoped_conductivity_over_relaxation_time_by_axis_1e18_per_ohm_m_s": {"a": {"300 K": 81, "600 K": 81, "900 K": 82}, "c": {"300 K": 220, "600 K": 220, "900 K": 210}}, "undoped_carriers_of_each_sign_per_cm3": {"300 K": 1.2e+21, "600 K": 1.2e+21, "900 K": 1.3e+21}, "fermi_level_below_the_valence_band_top_eV": {"300 K": [0.49, 0.49, 0.5, 0.62], "600 K": [0.5, 0.5, 0.51, 0.62], "900 K": [0.5, 0.5, 0.51, 0.62]}, "conductivity_mass_in_electron_masses": {"300 K": [0.57, 0.57, 0.58, 0.71], "600 K": [0.58, 0.58, 0.6, 0.72], "900 K": [0.61, 0.61, 0.62, 0.74]}, "seebeck_mass_in_electron_masses": {"300 K": [0.47, 0.47, 0.46, 0.34], "600 K": [0.45, 0.45, 0.44, 0.36], "900 K": [0.44, 0.44, 0.44, 0.38]}, "overlap_of_these_bands_eV": 1.01}, "structure": {"cell": {"a": 6.551, "c": 6.859}, "sites": [["Ta", "2a", 0, 0, 0.25], ["Te", "8m", 0.1419, 0.3243, 0]], "relaxed_in": "r²SCAN+rVV10", "starting_structure": "a calculated one from the Materials Project"}, "ground_state": {"method": "r²SCAN+rVV10", "program": "dft", "energy_above_hull_meV_per_atom": 17, "magnetic_order": "none"}, "notes_on_the_results": {"notes": ["The bands are r²SCAN's, corrected by a fit to HSE06's own levels at 60 k-points. Near the edges the fit misses a point that is left out of it by about 15 meV, on average.", "The bands have an overlap of 1.01 eV, against an overlap of 0.82 eV in r²SCAN with spin–orbit coupling. A narrow gap or an overlap can change much with the method, and these results with it.", "Within 0.3 eV of their top, the valence bands have maxima at Z (one valley) and at R (2 valleys, 0.01 eV lower). Valleys with a barrier of under 15 meV between them count as one.", "BoltzTraP2 interpolated the bands from 621 k-points that symmetry leaves distinct, and misses further points in and around the overlap by about 5 meV.", "If the real crystal has a gap, even HSE06 may leave it too narrow or closed, since the structure was relaxed without one, which can move the bonds that set it.", "The undoped crystal's own electrons and holes change the coefficient by 10 μV/K or more up to 10²¹ per cm³ at 300 K, up to 10²¹ at 600 K and up to 10²¹ at 900 K, and the second set's often at heavier doping and lower temperature too. Those values, of which some even have their sign reversed, hang on the overlap, and on giving electrons and holes the same relaxation time.", "The undoped values hang on the overlap, and the coefficient above all on the assumption that electrons and holes have the same relaxation time. At 300, 600 and 900 K the two sets disagree even in its sign, so the bands alone don't settle it.", "No doping that was calculated gives the coefficient the carriers' own sign, so they have no power factor.", "The remaining notes are on the crystal's structure and ground state.", "The crystal lies 17 meV per atom above another structure of this formula, one from the Materials Project in space group P4/ncc."]}, "run_times": {"this_property": ["r²SCAN single point, 2 runs (10 atoms): 6 s (36 k-points) and 16 s (320 k-points) on 4 vCPUs (AMD EPYC).", "r²SCAN single point with band energies (10 atoms, 150 k-points, bands at 98 k-points): 11 s on 16 vCPUs (AMD EPYC).", "r²SCAN+SOC single point with band energies, 13 runs (10 atoms, 192 k-points): from 16 s (bands at 7 k-points) to 93 s (bands at 84 k-points) on 16 vCPUs, summing to 9.3 min.", "Gaussian-process model of a hybrid's correction to the bands, 5 runs: 1 to 2 s each on 4 vCPUs (AMD EPYC), summing to 9 s.", "HSE06+SOC single point with band energies, 8 runs (10 atoms, 3×3×3 k-mesh, light settings): from 3.1 min (bands at 6 k-points) to 16 min (bands at 9 k-points) on 32 vCPUs, summing to 48 min.", "BoltzTraP2, band interpolation and Boltzmann transport (10 atoms, 12 bands, 621 irreducible k-points): 10 s on 4 vCPUs (AMD EPYC).", "BoltzTraP2, band interpolation and search for valleys (10 atoms, 12 bands, 621 irreducible k-points): 9 s on 4 vCPUs (AMD EPYC).", "Together these used 28 vCPU-hours."]}}